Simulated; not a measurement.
{"material": "amorphous SiO₂/largely crystalline HfO₂ with an oxide layer of 75% Lu and 25% Sn", "family": "dipole layers between amorphous silica and largely crystalline hafnia", "design": {"dopant": "Sn", "codopant": "Lu", "share": 75}, "added_cations_1e14_per_cm2": {"Lu": 5.44, "Sn": 1.81}, "method": "Learned potentials made this structure. NEP89 quenched the two films, and PET-MAD relaxed them, and then, with every mass set to 25 u, melted the middle of the stack at 5000 K, held it at 3200 K for 4.5 ps, cooled it to 1400 K in 9 ps and then to 100 K, and relaxed it. r²SCAN at 500 eV (PAW, Γ point, dipole correction) then relaxed it for up to 12 steps, towards 0.12 eV/Å. Atoms tagged 0 stayed where the potentials put them, and those tagged 2 moved as one body. The undoped stacks' and crystalline oxides' values were calculated beforehand in the DFT code, with the same PAW files. A threshold shift is the vacuum step of a blank, which is the same stack with a layer of HfO₂, less this stack's.", "check_against_measurements": "This method missed its check: for six elements, differences between mean shifts were 0.32 V off, where 0.25 was allowed and predicting no change gives 0.44. That supports a large change's direction, and not its size. The other quantities are unchecked. No measured shift was compared for Lu. No measured shift was compared for Sn.", "limits": "There is no silicon channel, gate metal or fixed charge, and the layer was put at the interface by hand. The potentials have no explicit long-range electrostatics. PET-MAD's energies favour large dipoles more than r²SCAN's do, so it probably exaggerates differences between layers. The slab's free faces can set its gap. The melt's height is fixed by an assumed volume for each oxide, which the added thickness mostly repeats.", "note": "This is one small glass. Its step scatters from glass to glass by 0.6 to 1.2 V, depending on the layer, so only the mean of many is a prediction. A state's shares are as the DFT code divides it among the atoms, and another division would give other shares.", "zero_of_the_shifts": "The blank only adds HfO₂ to HfO₂, which should shift nothing, yet its vacuum step lies 0.26 ± 0.05 V from that of the stack with no layer, for an unknown cause. So the zero of these shifts is unsure by about that much, and those from the blank were mostly more negative than the measured ones.", "threshold_shift_of_all_cells_V": {"mean": -0.332, "standard_error": 0.072, "cells": 120, "mean_from_the_stack_with_no_layer": -0.061}, "r2SCAN": {"vacuum_step_hafnia_less_silica_eV": -1.954, "slab_gap_eV": 3.303, "highest_filled_state_shares": {"O": 0.89, "Si": 0.02, "Hf": 0.01, "Lu": 0.08, "Sn": 0.0}, "lowest_empty_state_shares": {"O": 0.53, "Si": 0.02, "Hf": 0.1, "Lu": 0.01, "Sn": 0.33}, "threshold_shift_V": 0.328, "largest_force_left_eV_per_angstrom": 0.047, "dopants": {"Lu": {"effective_coordination_number": 5.15, "oxygen_bond_angstrom": 2.202, "share_of_its_oxygens_on_Si": 0.61, "share_of_its_oxygens_on_Hf": 0.43}, "Sn": {"effective_coordination_number": 4.04, "oxygen_bond_angstrom": 1.97, "share_of_its_oxygens_on_Si": 0.5, "share_of_its_oxygens_on_Hf": 0.38}}, "Si_O_Si_bridges": 38, "oxygens_on_one_Si": 20, "O_O_bonds": 0}, "structure_from_the_learned_potentials": {"cell_angstrom": [10.5, 10.5, 29.0], "elements": "O Si O O O O O O O O O O O Si Si Si O O Si Si O O O O Si Si O Si Si O Si O Si O O O O Si O Si Si O O O Si O O O O O Si O O O O O O O Si O Si O Si O O Si Si Si Si O O O O Hf O O O Hf O O O Hf O O Hf O O Hf Hf O O Hf O O O O Hf O O O O Hf Hf O Hf O Hf Hf O Hf O O O Hf O O Hf O O Hf O O O Hf Hf O Hf O O O O Hf Hf O O Hf O O O O O Hf O O Lu Lu Lu O O O O Lu O Sn O O Lu Sn O O Lu O O O O", "tags": "100110001110111100110010000011100110110001111101011010011110000111001100121121222111221122211111122121222221211212221121221121112212211221112221111111111111111111111", "positions_angstrom": [[9.973, 10.342, 12.04], [8.002, 7.991, 5.95], [7.133, 3.147, 7.321], [7.777, 6.638, 9.449], [4.224, 5.74, 12.751], [8.863, 3.274, 5.413], [6.727, 7.056, 5.563], [1.797, 2.548, 8.4], [2.892, 7.039, 10.472], [2.051, 7.058, 18.393], [3.84, 9.414, 10.653], [3.029, 1.208, 6.486], [1.262, 9.011, 10.777], [10.217, 9.922, 13.633], [0.986, 4.237, 11.196], [4.921, 8.484, 15.677], [7.755, 9.486, 5.288], [6.931, 1.698, 5.064], [5.638, 5.385, 17.003], [4.119, 3.38, 15.374], [6.109, 5.636, 7.696], [7.339, 0.576, 7.424], [0.12, 3.382, 10.142], [2.779, 5.827, 8.301], [5.842, 5.8, 6.109], [6.678, 1.872, 8.191], [9.803, 2.257, 7.868], [6.895, 0.259, 5.865], [4.91, 9.32, 9.437], [4.944, 7.55, 14.292], [3.543, 6.949, 13.592], [10.271, 7.116, 8.081], [10.006, 3.238, 6.55], [4.172, 2.034, 16.313], [5.725, 6.618, 18.116], [5.298, 10.439, 5.868], [2.56, 4.522, 10.609], [8.02, 1.347, 14.071], [10.113, 4.796, 6.996], [2.876, 5.554, 6.702], [8.895, 7.682, 8.739], [7.099, 2.208, 9.707], [7.013, 1.011, 12.827], [8.084, 6.061, 13.128], [10.405, 9.847, 10.57], [2.847, 8.155, 12.772], [8.03, 8.326, 7.534], [5.027, 5.502, 9.951], [1.516, 6.285, 6.116], [8.863, 10.456, 14.35], [2.682, 8.44, 11.185], [4.183, 9.732, 8.033], [2.704, 3.229, 14.629], [0.881, 2.665, 5.901], [4.234, 6.1, 5.978], [9.352, 8.835, 9.815], [6.446, 8.777, 16.195], [6.126, 10.218, 9.97], [3.388, 5.7, 9.796], [3.01, 3.944, 6.508], [10.464, 6.344, 6.657], [6.355, 4.455, 5.293], [4.367, 0.51, 7.071], [9.005, 2.572, 13.75], [0.23, 0.687, 9.699], [6.17, 6.402, 9.105], [2.219, 2.569, 6.82], [7.271, 3.165, 5.708], [0.359, 2.172, 9.087], [5.457, 7.839, 9.133], [9.401, 7.14, 5.651], [5.075, 1.674, 7.974], [7.367, 9.761, 19.982], [9.125, 9.971, 23.508], [4.223, 4.662, 16.47], [0.311, 7.045, 20.229], [5.625, 8.507, 22.115], [9.192, 5.593, 19.804], [2.125, 0.73, 21.928], [2.126, 3.256, 22.117], [7.376, 0.764, 23.884], [9.937, 6.366, 13.36], [8.992, 6.967, 18.363], [6.642, 5.664, 15.841], [7.374, 7.389, 22.405], [3.874, 6.015, 23.876], [5.972, 4.19, 18.101], [3.663, 8.358, 18.573], [2.126, 9.972, 23.51], [3.876, 8.823, 23.936], [9.123, 0.725, 21.925], [5.567, 0.328, 19.908], [7.416, 1.798, 20.345], [9.06, 1.681, 18.297], [3.834, 4.628, 19.693], [7.2, 7.122, 20.209], [7.54, 2.976, 18.736], [3.876, 0.765, 23.88], [2.126, 8.505, 22.118], [3.726, 9.826, 20.064], [5.626, 5.981, 21.923], [2.058, 5.654, 19.806], [3.875, 2.14, 22.409], [9.125, 3.25, 22.12], [5.625, 4.724, 23.505], [7.372, 3.575, 23.935], [3.874, 7.391, 22.407], [0.309, 2.949, 18.252], [7.374, 8.823, 23.932], [7.341, 8.32, 18.458], [2.185, 1.842, 18.295], [0.377, 3.572, 23.935], [9.102, 4.19, 18.226], [5.626, 9.974, 23.508], [9.127, 8.502, 22.117], [0.373, 6.013, 23.885], [9.144, 0.344, 19.795], [3.966, 7.111, 20.229], [9.129, 5.974, 21.924], [2.06, 0.488, 19.795], [2.12, 5.979, 21.926], [3.876, 3.574, 23.934], [1.378, 3.306, 12.449], [0.181, 8.237, 18.41], [0.375, 7.385, 22.41], [0.421, 7.694, 16.495], [5.671, 5.626, 19.922], [0.394, 9.762, 19.888], [0.376, 8.822, 23.936], [7.375, 6.016, 23.876], [0.974, 0.202, 14.359], [2.125, 4.723, 23.508], [7.374, 2.137, 22.41], [1.608, 4.604, 17.63], [3.969, 1.831, 20.26], [0.376, 2.137, 22.409], [5.625, 3.257, 22.114], [0.452, 4.472, 19.928], [7.408, 4.506, 20.15], [0.357, 1.81, 20.173], [5.628, 0.731, 21.928], [9.125, 4.722, 23.508], [0.373, 0.762, 23.88], [9.014, 9.461, 18.146], [2.153, 0.603, 16.149], [4.02, 2.934, 18.407], [3.542, 3.624, 12.578], [5.88, 1.598, 18.322], [2.128, 9.708, 17.952], [10.29, 8.286, 13.602], [0.115, 5.143, 14.86], [5.873, 0.477, 16.437], [5.491, 9.404, 18.377], [6.121, 1.297, 11.157], [5.186, 3.672, 14.198], [4.459, 2.138, 11.563], [6.232, 5.603, 13.837], [1.391, 6.03, 16.237], [2.519, 6.348, 14.654], [0.581, 2.19, 16.389], [0.402, 2.959, 14.405], [0.282, 5.591, 11.716], [7.156, 1.615, 15.409], [4.195, 9.954, 15.502], [3.961, 7.676, 16.683]]}, "structure_after_r2SCAN": {"cell_angstrom": [10.5, 10.5, 29.0], "elements": "O Si O O O O O O O O O O O Si Si Si O O Si Si O O O O Si Si O Si Si O Si O Si O O O O Si O Si Si O O O Si O O O O O Si O O O O O O O Si O Si O Si O O Si Si Si Si O O O O Hf O O O Hf O O O Hf O O Hf O O Hf Hf O O Hf O O O O Hf O O O O Hf Hf O Hf O Hf Hf O Hf O O O Hf O O Hf O O Hf O O O Hf Hf O Hf O O O O Hf Hf O O Hf O O O O O Hf O O Lu Lu Lu O O O O Lu O Sn O O Lu Sn O O Lu O O O O", "tags": "100110001110111100110010000011100110110001111101011010011110000111001100121121222111221122211111122121222221211212221121221121112212211221112221111111111111111111111", "positions_angstrom": [[10.014, 10.24, 12.062], [8.002, 7.991, 5.95], [7.133, 3.147, 7.321], [7.77, 6.646, 9.455], [4.224, 5.614, 12.738], [8.863, 3.274, 5.413], [6.727, 7.056, 5.563], [1.797, 2.548, 8.4], [2.886, 6.985, 10.483], [1.964, 6.723, 18.452], [3.88, 9.362, 10.666], [3.029, 1.208, 6.486], [1.309, 8.998, 10.75], [10.229, 9.765, 13.633], [0.993, 4.162, 11.204], [4.829, 8.237, 15.743], [7.755, 9.486, 5.288], [6.931, 1.698, 5.064], [5.565, 5.094, 17.021], [4.074, 3.186, 15.36], [6.109, 5.636, 7.696], [7.339, 0.576, 7.424], [0.096, 3.383, 10.121], [2.779, 5.827, 8.301], [5.842, 5.8, 6.109], [6.678, 1.872, 8.191], [9.803, 2.257, 7.868], [6.895, 0.259, 5.865], [4.915, 9.289, 9.418], [4.893, 7.355, 14.338], [3.509, 6.812, 13.564], [10.271, 7.116, 8.081], [10.006, 3.238, 6.55], [4.125, 1.825, 16.282], [5.61, 6.287, 18.166], [5.298, 10.439, 5.868], [2.563, 4.468, 10.61], [8.007, 1.114, 14.04], [10.113, 4.796, 6.996], [2.876, 5.554, 6.702], [8.895, 7.682, 8.739], [7.107, 2.187, 9.711], [7.044, 0.732, 12.773], [8.153, 5.9, 13.268], [10.438, 9.818, 10.566], [2.887, 8.075, 12.767], [8.03, 8.326, 7.534], [5.028, 5.471, 9.946], [1.516, 6.285, 6.116], [8.858, 10.24, 14.364], [2.709, 8.393, 11.183], [4.183, 9.732, 8.033], [2.668, 3.096, 14.604], [0.881, 2.665, 5.901], [4.234, 6.1, 5.978], [9.372, 8.829, 9.811], [6.351, 8.549, 16.248], [6.157, 10.161, 9.925], [3.388, 5.657, 9.793], [3.01, 3.944, 6.508], [10.464, 6.344, 6.657], [6.355, 4.455, 5.293], [4.367, 0.51, 7.071], [8.987, 2.34, 13.73], [0.237, 0.686, 9.727], [6.166, 6.386, 9.105], [2.219, 2.569, 6.82], [7.271, 3.165, 5.708], [0.357, 2.162, 9.083], [5.43, 7.806, 9.099], [9.401, 7.14, 5.651], [5.075, 1.674, 7.974], [7.28, 9.366, 20.031], [9.019, 9.512, 23.539], [4.121, 4.464, 16.464], [0.199, 6.618, 20.249], [5.519, 8.049, 22.146], [9.083, 5.188, 19.831], [2.019, 0.272, 21.959], [2.02, 2.797, 22.148], [7.27, 0.306, 23.915], [10.01, 6.21, 13.481], [8.874, 6.58, 18.398], [6.584, 5.424, 15.886], [7.268, 6.93, 22.436], [3.768, 5.556, 23.907], [5.892, 3.843, 18.058], [3.572, 7.998, 18.636], [2.02, 9.514, 23.541], [3.77, 8.364, 23.967], [9.017, 0.266, 21.956], [5.468, -0.059, 19.936], [7.316, 1.391, 20.359], [8.976, 1.31, 18.317], [3.74, 4.232, 19.712], [7.107, 6.705, 20.252], [7.438, 2.601, 18.76], [3.77, 0.306, 23.911], [2.02, 8.047, 22.148], [3.619, 9.424, 20.143], [5.52, 5.523, 21.954], [1.958, 5.262, 19.812], [3.769, 1.681, 22.44], [9.019, 2.792, 22.151], [5.519, 4.266, 23.536], [7.266, 3.116, 23.966], [3.768, 6.933, 22.438], [0.211, 2.593, 18.258], [7.268, 8.364, 23.962], [7.233, 7.96, 18.518], [2.093, 1.485, 18.315], [0.271, 3.113, 23.966], [8.998, 3.821, 18.256], [5.52, 9.515, 23.539], [9.021, 8.043, 22.148], [0.267, 5.554, 23.916], [9.06, -0.048, 19.809], [3.874, 6.698, 20.275], [9.023, 5.516, 21.955], [1.966, 0.094, 19.808], [2.014, 5.521, 21.957], [3.77, 3.116, 23.965], [1.378, 3.149, 12.396], [0.049, 7.813, 18.422], [0.269, 6.927, 22.441], [0.364, 7.282, 16.522], [5.56, 5.243, 19.95], [0.31, 9.35, 19.873], [0.27, 8.363, 23.967], [7.269, 5.557, 23.907], [0.962, 0.083, 14.365], [2.019, 4.265, 23.539], [7.268, 1.679, 22.441], [1.544, 4.3, 17.695], [3.88, 1.424, 20.274], [0.27, 1.678, 22.44], [5.519, 2.798, 22.145], [0.358, 4.064, 19.948], [7.286, 4.093, 20.173], [0.258, 1.389, 20.207], [5.522, 0.272, 21.959], [9.019, 4.264, 23.539], [0.267, 0.304, 23.911], [8.907, 9.081, 18.169], [2.123, 0.315, 16.197], [3.932, 2.562, 18.432], [3.534, 3.512, 12.545], [5.787, 1.232, 18.331], [2.107, 9.39, 17.977], [10.351, 8.143, 13.63], [0.145, 4.843, 14.887], [5.833, 0.243, 16.401], [5.391, 9.014, 18.464], [6.176, 1.202, 11.133], [5.159, 3.513, 14.212], [4.542, 2.08, 11.55], [6.238, 5.451, 13.865], [1.447, 5.687, 16.23], [2.396, 6.236, 14.563], [0.552, 1.946, 16.394], [0.418, 2.667, 14.366], [0.32, 5.496, 11.804], [7.097, 1.379, 15.355], [4.103, 9.706, 15.569], [3.872, 7.386, 16.71]]}, "run_times": ["melt and quench of 2 cells with the learned potential PET-MAD, 64 runs (165 atoms): 3,863 to 7,156 s each on 4 vCPUs (AMD EPYC).", "r²SCAN relaxation, 128 runs (165 atoms): 141 to 1,082 s each on 16 vCPUs (AMD EPYC, Intel Xeon).", "HSE06 single point, 4 runs (165 atoms): 471 to 678 s each on 16 vCPUs (AMD EPYC)."]}